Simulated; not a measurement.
{"formula": "Y2S3", "space_group": "P2_1/m", "property": "relaxed structure and ground state", "method": {"name": "r²SCAN+D3", "program": "dft", "in_general": "The crystal is relaxed with density functional theory in a plane-wave PAW code, using r²SCAN+D3, with spin. That is r²SCAN, a meta-GGA functional, with the D3(BJ) correction for dispersion forces. DFT starts from a learned potential's guess (PET-MAD or PET-OMat) where that lies near the starting structure, and from the starting structure too where the guess goes far. A few collinear magnetic orders are tried wherever a moment survives, and the relaxation keeps the starting symmetry unless such an order lowers it. All this is at 0 K, for perfectly ordered crystals, without zero-point energy, spin–orbit coupling or a Hubbard U. D3 adds an attraction between pairs of atoms, whose strength goes by their elements and their numbers of neighbours. It is used with Becke–Johnson damping and without its three-body term. D4 has one, but its pair terms differ too, since they depend on charges and have other fitted numbers. In the binding between layers, chains or molecules, that difference outweighed the triples in about half of 38 crystals that we compared. For some elements the pairs' strength can change abruptly with the number of neighbours, which put steps of up to 75 meV per atom in the energies of their measured crystals as we scaled the cells. Such steps turned up with Cr, Mn, Fe, Co, Ni, Ge, Mo, Tc, Ru, Pd, In, Sn, W, Re, Tl and Pb, though seldom with some of them."}, "structure": {"cell": {"a": 10.16, "b": 4.011, "c": 17.544, "beta": 98.64}, "sites": [["Y", "2e", 0.0138, 0.25, 0.1016], ["Y", "2e", 0.3111, 0.25, 0.4794], ["Y", "2e", 0.3123, 0.25, 0.7797], ["Y", "2e", 0.3756, 0.25, 0.0698], ["Y", "2e", 0.6699, 0.25, 0.7189], ["Y", "2e", 0.9509, 0.25, 0.385], ["S", "2e", 0.1325, 0.25, 0.9681], ["S", "2e", 0.1805, 0.25, 0.3173], ["S", "2e", 0.2319, 0.25, 0.627], ["S", "2e", 0.4476, 0.25, 0.9248], ["S", "2e", 0.4934, 0.25, 0.2322], ["S", "2e", 0.5484, 0.25, 0.576], ["S", "2e", 0.7891, 0.25, 0.8693], ["S", "2e", 0.8627, 0.25, 0.2183], ["S", "2e", 0.8847, 0.25, 0.5332]], "relaxed_in": "r²SCAN+D3", "starting_structure": "a measured one from the Crystallography Open Database", "before_relaxation": {"space_group": "P2_1/m", "cell": {"a": 10.174, "b": 4.011, "c": 17.523, "beta": 98.6}, "sites": [["Y", "2e", 0.0132, 0.25, 0.102], ["Y", "2e", 0.3111, 0.25, 0.4797], ["Y", "2e", 0.3131, 0.25, 0.7798], ["Y", "2e", 0.375, 0.25, 0.0699], ["Y", "2e", 0.6711, 0.25, 0.719], ["Y", "2e", 0.9507, 0.25, 0.3847], ["S", "2e", 0.1337, 0.25, 0.9683], ["S", "2e", 0.1794, 0.25, 0.3155], ["S", "2e", 0.2326, 0.25, 0.6269], ["S", "2e", 0.4486, 0.25, 0.9243], ["S", "2e", 0.4923, 0.25, 0.232], ["S", "2e", 0.5495, 0.25, 0.5758], ["S", "2e", 0.7891, 0.25, 0.8698], ["S", "2e", 0.8629, 0.25, 0.2183], ["S", "2e", 0.8847, 0.25, 0.5333]]}}, "values": {"volume_Å3_per_atom": 23.56, "density_g_per_cm3": 3.86, "formation_energy_eV_per_atom": -2.431, "band_gap_eV": 1.83, "least_direct_gap_eV": 1.83, "magnetic_order": "none"}, "measured": ["Measured at 293 K: a = 10.174 Å, b = 4.011 Å, c = 17.523 Å and β = 98.60° (European Journal of Solid State and Inorganic Chemistry 29, 1015, 1992; COD 4030479). The relaxed volume is the same. In the measured cell, the relaxed fractional coordinates put every atom within 0.04 Å of its measured place."], "notes_on_the_results": {"notes": ["Relaxed Y₂S₃: space group P2_1/m, 30 atoms in the primitive cell, 23.56 Å³ per atom, 3.86 g/cm³", "Neighbours: Y1 and Y3 have 6 S at 2.68 to 2.84 Å [YS₆ octahedron, angles 77 to 109°]. Y2, Y4 and Y6 have 7 S at 2.68 to 2.95 Å. Y5 has 6 S at 2.62 to 2.82 Å [YS₆ octahedron, angles 84 to 98°]. S1, S2, S3 and S8 have 4 Y at 2.65 to 2.95 Å. S4 and S6 have 4 Y at 2.62 to 2.75 Å. S5 and S7 have 5 Y at 2.73 to 2.92 Å. S9 has 5 Y (1 at 2.78, 2 at 2.81 and 2 at 2.86 Å). The shortest Y–Y distance is 3.78 Å.", "Formation energy: −2.431 eV per atom, from hcp Y (space group P6_3/mmc, ferromagnetic in r²SCAN+D3, unlike the real metal; the moments lower it by about 40 meV per atom) and orthorhombic S₈ (space group Fddd).", "Magnetism: no moments survive from a start with parallel spins.", "Band gap (r²SCAN+D3): 1.83 eV, direct, at Γ."]}, "run_times": {"this_calculation": ["r²SCAN+D3 single point, 2 runs (30 atoms): 11 s (60 k-points) and 13 s (16 k-points, spin-polarised) on 16 vCPUs (AMD EPYC).", "r²SCAN+D3 relaxation (30 atoms, 16 k-points, 6 steps): 11 s on 16 vCPUs (AMD EPYC).", "r²SCAN+D3 single point with band energies, 2 runs (30 atoms, 16 k-points): 6 s (bands at 5 k-points) and 15 s (bands at 52 k-points) on 16 vCPUs (AMD EPYC).", "s-dftd3, D3 dispersion energies at several volumes (30 atoms): 1 s on 4 vCPUs (AMD EPYC).", "Together these used 15 vCPU-minutes."]}}